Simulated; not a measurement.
{"formula": "Ti2Fe2RhIrAl2", "space_group": "P-4m2", "property": "surface energy and band edges", "of": {"face": "(1 0 0)", "terminations": ["TiFeIrAl, with TiFeRhAl at 2.10 Å beneath it as cut", "TiFeRhAl, with TiFeIrAl at 2.10 Å beneath it as cut"]}, "method": {"name": "r²SCAN on a slab, with HSE06 for the band edges that are marked so", "program": "dft", "known_error": "In our tests on ten faces, ionisation energies were on average 0.4 eV off in HSE06 and 0.8 in r²SCAN, and up to 1.1 and 1.7 too low (MgO), and seven faces' affinities 0.3 and 0.4 eV off on average, and up to 0.9 and 1.2; the surface energy is untested."}, "notes": ["The slab has no spin, so any moment that Fe would take up at the face is left out.", "The band edges given are the crystal's own.", "The surface stress is rough: in our test on one face of a metal, it went from 0.8 to 1.9 N/m with the mesh and the thickness.", "The slab's two sides differ, so its energy and stress are their means, and any pair of numbers is in the order of the terminations.", "The slab is bare and stoichiometric. A learned potential (PET-OMat) chose its cut and starting positions, from which r²SCAN relaxed it, with its middle held. A reconstruction may have been missed.", "The values leave out spin–orbit coupling.", "The remaining notes are on the crystal's structure and ground state.", "In an intermetallic compound, boride, carbide or silicide of a transition metal, the gap in r²SCAN can be too wide as well as too narrow."], "caution": "Some of these results are doubtful; see the notes after them.", "values": {"mean_surface_energy_J_per_m2": 2.83, "ionisation_energy_eV": [4.55, 4.41], "electron_affinity_eV": [4.17, 4.04], "ionisation_energy_hse06_eV": [4.77, 4.61], "electron_affinity_hse06_eV": [3.48, 3.31], "work_function_eV": [4.61, 4.48], "mean_tensile_surface_stress_averaged_over_directions_N_per_m": 2.8, "outer_atoms_move_out_from_slab_middle_A": [{"Ti": 0.01, "Fe": -0.14, "Ir": -0.09, "Al": 0.11}, {"Ti": -0.01, "Fe": -0.15, "Rh": -0.08, "Al": 0.08}]}, "structure": {"cell": {"a": 4.197, "c": 5.935}, "sites": [["Ti", "2g", 0, 0.5, 0.249], ["Fe", "1a", 0, 0, 0], ["Fe", "1c", 0.5, 0.5, 0.5], ["Rh", "1b", 0.5, 0.5, 0], ["Ir", "1d", 0, 0, 0.5], ["Al", "2g", 0, 0.5, 0.7508]], "relaxed_in": "r²SCAN", "starting_structure": "a calculated one from the Open Quantum Materials Database", "slab": {"atoms": 40, "thickness_A": 21.0, "surface_cell": {"a": 4.2, "b": 5.93, "gamma": 90.0}}}, "ground_state": {"method": "r²SCAN", "program": "dft", "energy_above_hull_meV_per_atom": 0, "magnetic_order": "none"}, "notes_on_the_results": {"notes": ["The slab has no gap, because its faces have states of their own or charge passes between them. Moments or a larger reconstruction could open a gap and lower the energy.", "The band edges in HSE06 rest on its gap for the crystal, of 1.29 eV. In our tests on eight semiconductors of Ru or Ir, HSE06's gaps were 0.3 eV wider than measured on average, and r²SCAN's were the nearer in six.", "HSE06 was run on a mesh that is coarse for a slab with no gap, so its band edges are less sure.", "The cut breaks 16.1 Ti–Al (2.97 Å), 8.0 Fe–Al (2.57 Å), 8.0 Fe–Ir (2.97 Å), 8.0 Fe–Rh (2.97 Å), 8.0 Ti–Fe (2.57 Å), 4.0 Ir–Al (2.57 Å), 4.0 Rh–Al (2.57 Å), 4.0 Ti–Ir (2.57 Å) and 4.0 Ti–Rh (2.57 Å) bonds per nm², for the two new faces together."]}, "run_times": {"this_property": ["The learned potential PET-OMat, first guess at the structure, which DFT may not use (8 atoms): 12 s on 4 vCPUs (AMD EPYC).", "The learned potential PET-OMat, screening and relaxations of candidate slabs, 4 runs (at most 128 atoms): from 23 s (1 face) to 2.0 min (13 faces) on 16 vCPUs, summing to 3.7 min.", "r²SCAN single point, 12 runs (cell with vacuum): from 23 s (40 atoms, 35 k-points) to 2.1 min (40 atoms, 130 k-points) on 16 vCPUs, summing to 13 min.", "r²SCAN single point, 9 runs: from 14 s (8 atoms, 294 k-points) to 2.4 min (8 atoms, 1,976 k-points) on 4 vCPUs (Intel Xeon), summing to 8.1 min.", "r²SCAN relaxation in a fixed cell, 9 runs (cell with vacuum): from 33 s (24 atoms, 45 k-points, 3 steps) to 99 s (40 atoms, 63 k-points, 4 steps) on 16 vCPUs (Intel Xeon), summing to 9.0 min.", "HSE06 single point with band energies (8 atoms, 245 k-points, bands at 4 k-points): 36 s on 16 vCPUs (Intel Xeon).", "r²SCAN single point with band energies (8 atoms, 245 k-points, bands at 1 k-point): 12 s on 4 vCPUs (Intel Xeon).", "HSE06 single point, 3 runs (24 atoms, cell with vacuum): from 2.5 min (20 k-points) to 3.4 min (15 k-points) on 16 vCPUs (Intel Xeon), summing to 9.1 min.", "Together these used 9.9 vCPU-hours.", "These runs were for 3 cuts of its faces together."]}}